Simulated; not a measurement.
{"formula": "TiCo4Al5", "space_group": "P4/mmm", "property": "magnetic moments under pressure", "method": {"name": "r²SCAN, from cells of slightly less and more volume with the shape and atoms relaxed, at 0 K", "program": "dft", "known_error": "In our tests of r²SCAN on three strongly magnetic metals, the net moment's fall with pressure was within 12% of the measured one in two of them, but three times too small in YFe₂, and in 29 crystals whose d ln m/d ln V was 1 or more, another meta-GGA found no magnetic order in half, and typically differed by a factor of two in the rest."}, "notes": ["The remaining notes are on the crystal's structure and ground state.", "r²SCAN puts the magnetic metals Cr, Fe and Co too low in energy beside many of their compounds, so one that has been made can seem unstable, most of all where that element is among its competing phases."], "caution": "Some of these results are doubtful; see the notes after them.", "structure": {"cell": {"a": 2.829, "c": 15.358}, "sites": [["Ti", "1a", 0, 0, 0], ["Co", "2g", 0, 0, 0.2223], ["Co", "2g", 0, 0, 0.4077], ["Al", "1d", 0.5, 0.5, 0.5], ["Al", "2h", 0.5, 0.5, 0.1302], ["Al", "2h", 0.5, 0.5, 0.3148]], "relaxed_in": "r²SCAN", "starting_structure": "a calculated one from the Alexandria database"}, "values": {"log_moment_slope_with_log_volume": 8.18, "hydrostatic_bulk_modulus_GPa": 150}, "ground_state": {"method": "r²SCAN", "program": "dft", "energy_above_hull_meV_per_atom": 24, "magnetic_order": "antiferromagnetic"}, "notes_on_the_results": {"notes": ["With 2% less and more volume (steps of 0.02 in ln V), and the shape and atoms relaxed, in the same magnetic order, the pressure changes by +3.11 and −2.90 GPa, which is a bulk modulus of 150 GPa. Each 1% of volume changes a by 0.32% and c by 0.36%.", "The integral of the spin density's size, which is 0.32 μB per atom, changes by −19.04% when squeezed and by +13.68% when stretched, so d ln m/d ln V is 8.18.", "Its elastic constants didn't settle whether the structure is mechanically stable, and these results are for it with its symmetry kept.", "The remaining notes are on the crystal's structure and ground state.", "DFT often gives a metal weak moments that the real one lacks, so this one's may not be real.", "In its magnetic order, a distortion strains the crystal by up to 0.7%, which is averaged out in the structure that is given."]}, "run_times": {"this_property": ["r²SCAN relaxation in a fixed cell, 8 runs (20 atoms, 364 k-points, spin-polarised): from 38 s to 70 s (both of those: 3 steps) on 16 vCPUs, summing to 7.4 min."]}}